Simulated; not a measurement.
{"material": "amorphous Ti₀.₆Nb₀.₄O₂.₂ on InGaAs₂", "family": "amorphous insulators on silicon, germanium and other cubic channels", "design": {"channel": "InGaAs2", "host": "Ti", "guest": "Nb", "share": 0.4, "nitrogen": 0}, "what": "one periodic stack of amorphous Ti₀.₆Nb₀.₄O₂.₂ and InGaAs₂(001), with two interfaces", "formula": "Ga24In24Nb18Ti27As40O111", "method": "A stack is periodic, with two abrupt interfaces on InGaAs₂(001), and has no native oxide, interlayer, hydrogen or fixed charge. Both of the channel's faces end in Ga and In. The insulator has just enough extra anions to take the electrons of the faces' cut bonds. The channel is an unstrained, ordered cell of eight atoms, and not a random alloy. The insulator was melted and quenched between the faces by the learned potential PET-MAD, with every mass set to 25 u, under restraints that keep the channel whole, its back bonds free of anions, the anions apart and the film unpolarised. Then r²SCAN relaxed it for up to about eight steps at one k-point, with the channel's inner planes held, and lined up the two sides by the potentials at their atoms. The insulator's edges are medians over 6 cells of the glass alone, which PET-MAD quenched and r²SCAN relaxed. They are from PBE0 with 1/ε∞ of exact exchange, in one snapshot of PET-MAD's zero-point and 300 K vibrations. The channel's edges are HSE06's at r²SCAN's lattice, with the valence edge raised as spin–orbit coupling raises r²SCAN's. The code is our DFT code, but for the channel's lattice and spin–orbit shift and the glass's ε∞, which are VASP's.", "check_against_measurements": {"summary": "This method failed its check, against internal photoemission from one group on 12 channels and photoemission from seven groups on silicon. Between channels, a change in the insulator's conduction edge over the channel's valence edge was 0.68 eV off (root mean square), where 0.5 was allowed and predicting no change gives 0.70. A change of insulator was 0.69 eV off for electrons, against 0.64, and 0.87 for holes, against 0.92. Without silica, both were about twice as far off as predicting no change. Against internal photoemission, the conduction edges of insulators other than silica lay 0.5 eV too low on silicon, on average, and 0.5 eV too high on germanium. Barriers for holes were 0.7 eV too high on average, and Al₂O₃'s and HfO₂'s on silicon 0.9 to 2.3 eV too high. Nine of the alloy channels weren't compared, SiGe among them. The channel's gap, which the barrier for electrons subtracts, is unchecked, as are the density, the permittivity and the bonds.", "properties": {}}, "caveats": ["The potential feels no long-range field, and it sets where the ions near the interface end up, and so the interface's dipole. Melting eight pairs again in r²SCAN moved their mean barriers by up to 0.7 eV, and the standard errors leave that out.", "A stack has a gap if r²SCAN gives it over 0.3 eV at its one k-point. The others are averaged in, and the mean is unsound if they are the majority.", "By our own rule, a cell is partly crystallised if its cations' strongest Bragg peak is over half a perfect crystal's. Glassy ones have 0.15 to 0.4 of it, and some lie between.", "The hybrid's gaps of these glasses can miss those of real films by about 2 eV either way. Silica's is 9.9 eV against a measured 8.9 (Afanas'ev and Stesmans, 2000)."], "this_stack": {"electron_barrier_ev": 1.355, "hole_barrier_ev": 3.124, "r2scan_gap_at_one_k_point_ev": 1.313}, "mean_of_all_stacks": {"electron_barrier_ev": 1.382, "hole_barrier_ev": 3.1, "percent_with_a_gap": 100.0}, "partly_crystallised": false, "strongest_bragg_peak_of_the_cations": 0.2, "mean_atom_of_the_channel_faces": {"bonds_to_insulator_anions": 2.312, "bonds_to_insulator_cations": 0.312, "bonds_along_the_face": 0.0, "share_with_under_four_bonds": 0.0}, "largest_force_left_ev_angstrom": 0.395, "quench_ps": 13.8, "structure_from_learned_potential": {"lattice_angstrom": [[11.782, 0.0, 0.0], [0.0, 11.782, 0.0], [0.0, 0.0, 35.776]], "sites_fractional": [["Ga", 0.9966, 0.0104, 0.4024], ["In", 0.2245, 0.2322, 0.4085], ["Ga", 0.0145, 0.5201, 0.4044], ["In", 0.2468, 0.7467, 0.4106], ["Ga", 0.4939, 0.9816, 0.4125], ["In", 0.7007, 0.2048, 0.4166], ["Ga", 0.5201, 0.5398, 0.4164], ["In", 0.7756, 0.746, 0.417], ["As", 0.1166, 0.3766, 0.3671], ["As", 0.3852, 0.1227, 0.3735], ["As", 0.1164, 0.8748, 0.3686], ["As", 0.3927, 0.6336, 0.3706], ["As", 0.6089, 0.3761, 0.3781], ["As", 0.8684, 0.1356, 0.3693], ["As", 0.6235, 0.8662, 0.3734], ["As", 0.882, 0.6281, 0.3662], ["Ga", 0.996, 0.2522, 0.3286], ["In", 0.2529, 0.0018, 0.3293], ["Ga", 0.0009, 0.7517, 0.3277], ["In", 0.2563, 0.5037, 0.3294], ["Ga", 0.4979, 0.2537, 0.3317], ["In", 0.7462, 0.9963, 0.3296], ["Ga", 0.5058, 0.7553, 0.3294], ["In", 0.744, 0.4919, 0.3306], ["As", 0.1151, 0.125, 0.2881], ["As", 0.385, 0.375, 0.2881], ["As", 0.1151, 0.625, 0.2881], ["As", 0.385, 0.875, 0.2881], ["As", 0.6151, 0.125, 0.2881], ["As", 0.885, 0.375, 0.2881], ["As", 0.6151, 0.625, 0.2881], ["As", 0.885, 0.875, 0.2881], ["Ga", 0.0, 0.0, 0.247], ["In", 0.25, 0.25, 0.247], ["Ga", 0.0, 0.5, 0.247], ["In", 0.25, 0.75, 0.247], ["Ga", 0.5, 0.0, 0.247], ["In", 0.75, 0.25, 0.247], ["Ga", 0.5, 0.5, 0.247], ["In", 0.75, 0.75, 0.247], ["As", 0.1151, 0.375, 0.2058], ["As", 0.385, 0.125, 0.2058], ["As", 0.1151, 0.875, 0.2058], ["As", 0.385, 0.625, 0.2058], ["As", 0.6151, 0.375, 0.2058], ["As", 0.885, 0.125, 0.2058], ["As", 0.6151, 0.875, 0.2058], ["As", 0.885, 0.625, 0.2058], ["Ga", 0.0, 0.25, 0.1647], ["In", 0.25, 0.0, 0.1647], ["Ga", 0.0, 0.75, 0.1647], ["In", 0.25, 0.5, 0.1647], ["Ga", 0.5, 0.25, 0.1647], ["In", 0.75, 0.0, 0.1647], ["Ga", 0.5, 0.75, 0.1647], ["In", 0.75, 0.5, 0.1647], ["As", 0.1151, 0.125, 0.1235], ["As", 0.385, 0.375, 0.1235], ["As", 0.1151, 0.625, 0.1235], ["As", 0.385, 0.875, 0.1235], ["As", 0.6151, 0.125, 0.1235], ["As", 0.885, 0.375, 0.1235], ["As", 0.6151, 0.625, 0.1235], ["As", 0.885, 0.875, 0.1235], ["Ga", 0.991, 0.009, 0.0844], ["In", 0.2418, 0.2585, 0.0837], ["Ga", 0.9974, 0.5032, 0.0826], ["In", 0.2507, 0.7492, 0.0798], ["Ga", 0.4917, 0.0058, 0.0808], ["In", 0.7435, 0.2559, 0.0806], ["Ga", 0.4886, 0.5094, 0.0824], ["In", 0.7399, 0.7599, 0.0819], ["As", 0.1074, 0.3785, 0.0425], ["As", 0.3672, 0.1316, 0.0405], ["As", 0.1032, 0.8877, 0.044], ["As", 0.3957, 0.6368, 0.038], ["As", 0.6023, 0.3851, 0.0399], ["As", 0.8842, 0.1329, 0.0412], ["As", 0.6134, 0.8909, 0.0372], ["As", 0.8737, 0.6297, 0.0427], ["Ga", 0.9804, 0.2692, 0.9956], ["In", 0.1911, 0.048, 0.0032], ["Ga", 0.978, 0.7703, 0.0055], ["In", 0.2639, 0.4889, 0.006], ["Ga", 0.4684, 0.2735, 0.0016], ["In", 0.7676, 0.9998, 0.9967], ["Ga", 0.5336, 0.789, 0.9832], ["In", 0.7139, 0.5379, 0.0017], ["O", 0.8465, 0.4748, 0.8306], ["O", 0.8973, 0.9157, 0.4292], ["O", 0.6814, 0.0837, 0.8191], ["Nb", 0.3828, 0.6707, 0.8926], ["O", 0.5154, 0.4738, 0.8255], ["O", 0.6717, 0.5316, 0.8817], ["O", 0.9167, 0.6691, 0.4507], ["Nb", 0.5277, 0.9185, 0.9018], ["Ti", 0.2586, 0.1476, 0.6937], ["O", 0.1867, 0.0873, 0.5062], ["O", 0.0827, 0.6904, 0.9782], ["Nb", 0.6585, 0.2078, 0.5748], ["Ti", 0.1266, 0.6246, 0.9365], ["O", 0.3905, 0.8846, 0.4376], ["Nb", 0.8338, 0.1959, 0.9186], ["O", 0.3708, 0.8116, 0.629], ["O", 0.4928, 0.3317, 0.6509], ["O", 0.7746, 0.5313, 0.9464], ["O", 0.304, 0.5098, 0.5265], ["O", 0.7663, 0.2429, 0.4673], ["O", 0.2956, 0.3676, 0.5931], ["O", 0.3608, 0.3632, 0.9767], ["Ti", 0.3671, 0.8176, 0.4846], ["Ti", 0.3019, 0.8854, 0.9356], ["O", 0.2396, 0.5457, 0.68], ["O", 0.2095, 0.762, 0.6792], ["O", 0.8747, 0.8541, 0.9764], ["Nb", 0.0489, 0.6859, 0.4748], ["O", 0.3284, 0.9008, 0.5245], ["Nb", 0.4057, 0.9445, 0.6546], ["O", 0.4368, 0.0901, 0.4945], ["O", 0.4825, 0.6648, 0.7657], ["O", 0.2085, 0.4978, 0.9491], ["O", 0.3802, 0.5265, 0.9092], ["O", 0.7011, 0.2191, 0.89], ["Nb", 0.7168, 0.6967, 0.77], ["O", 0.756, 0.0234, 0.4971], ["O", 0.8894, 0.9859, 0.7481], ["O", 0.002, 0.9356, 0.8197], ["O", 0.2524, 0.212, 0.6482], ["O", 0.0868, 0.8501, 0.7492], ["O", 0.5362, 0.7096, 0.9028], ["O", 0.8883, 0.3432, 0.9015], ["O", 0.286, 0.2608, 0.7938], ["O", 0.7981, 0.032, 0.9397], ["Ti", 0.678, 0.639, 0.9189], ["O", 0.6667, 0.6447, 0.5263], ["O", 0.4555, 0.3089, 0.9105], ["Nb", 0.9358, 0.8739, 0.7739], ["O", 0.1795, 0.3825, 0.7355], ["Nb", 0.1447, 0.2457, 0.7743], ["O", 0.4384, 0.0744, 0.6295], ["O", 0.6455, 0.6655, 0.7151], ["O", 0.0352, 0.3522, 0.7949], ["Ti", 0.842, 0.1677, 0.5015], ["Ti", 0.4622, 0.1588, 0.9255], ["O", 0.0054, 0.5713, 0.9114], ["Ti", 0.6864, 0.5075, 0.8324], ["O", 0.3813, 0.855, 0.8886], ["O", 0.1481, 0.0744, 0.8744], ["Ti", 0.3225, 0.0563, 0.525], ["O", 0.3003, 0.3746, 0.8637], ["O", 0.2825, 0.993, 0.684], ["O", 0.1471, 0.3066, 0.9129], ["O", 0.4117, 0.0001, 0.9364], ["Ti", 0.4333, 0.523, 0.4989], ["O", 0.8659, 0.7199, 0.7559], ["O", 0.8322, 0.3196, 0.76], ["O", 0.6222, 0.8822, 0.8604], ["O", 0.6211, 0.5376, 0.6416], ["O", 0.4082, 0.5406, 0.6294], ["O", 0.1895, 0.2784, 0.4621], ["Ti", 0.3835, 0.3509, 0.8238], ["O", 0.1177, 0.6215, 0.4266], ["O", 0.0963, 0.1065, 0.4272], ["O", 0.2369, 0.6288, 0.5998], ["Nb", 0.508, 0.7822, 0.7261], ["O", 0.9717, 0.4149, 0.9741], ["O", 0.5392, 0.1799, 0.9677], ["Nb", 0.883, 0.3346, 0.8102], ["O", 0.6219, 0.6431, 0.4408], ["O", 0.5417, 0.0758, 0.8876], ["Ti", 0.6777, 0.4877, 0.534], ["Ti", 0.7358, 0.9492, 0.8363], ["O", 0.3142, 0.1344, 0.5705], ["O", 0.4845, 0.5105, 0.5675], ["O", 0.5469, 0.8772, 0.4947], ["Ti", 0.5458, 0.4358, 0.6105], ["Nb", 0.2743, 0.4977, 0.7286], ["Ti", 0.4974, 0.3172, 0.7035], ["O", 0.8373, 0.2408, 0.9674], ["O", 0.0069, 0.8568, 0.9115], ["O", 0.2247, 0.7578, 0.4703], ["Nb", 0.011, 0.0695, 0.8495], ["O", 0.9029, 0.1972, 0.8375], ["O", 0.3825, 0.8009, 0.9687], ["O", 0.5701, 0.4402, 0.503], ["Ti", 0.0944, 0.1707, 0.4772], ["O", 0.6144, 0.6574, 0.9704], ["Nb", 0.3056, 0.3642, 0.9201], ["Ti", 0.4301, 0.584, 0.8036], ["Ti", 0.9123, 0.4626, 0.9317], ["Ti", 0.6301, 0.2062, 0.8439], ["O", 0.7516, 0.8076, 0.4731], ["Ti", 0.6229, 0.7295, 0.4874], ["O", 0.7824, 0.7469, 0.9079], ["O", 0.4137, 0.492, 0.4509], ["O", 0.7916, 0.8465, 0.8038], ["O", 0.6747, 0.3992, 0.5793], ["O", 0.8494, 0.9779, 0.8706], ["O", 0.1912, 0.9845, 0.9484], ["Ti", 0.3273, 0.5107, 0.5774], ["O", 0.5197, 0.9023, 0.6882], ["O", 0.2388, 0.7226, 0.9154], ["O", 0.6958, 0.523, 0.7714], ["O", 0.5966, 0.0689, 0.4412], ["O", 0.6778, 0.6615, 0.8204], ["O", 0.3595, 0.6621, 0.8413], ["O", 0.6945, 0.3308, 0.8167], ["O", 0.0415, 0.5539, 0.5036], ["Ti", 0.6879, 0.3743, 0.7535], ["O", 0.503, 0.2772, 0.5846], ["O", 0.4301, 0.4568, 0.7132], ["O", 0.6063, 0.8846, 0.9454], ["O", 0.3613, 0.844, 0.742], ["O", 0.9918, 0.8235, 0.4975], ["Nb", 0.3637, 0.2276, 0.608], ["O", 0.6271, 0.8309, 0.757], ["O", 0.6428, 0.424, 0.7054], ["O", 0.4534, 0.6828, 0.4939], ["O", 0.0873, 0.1344, 0.8056], ["O", 0.9586, 0.0611, 0.4857], ["O", 0.3014, 0.1877, 0.9303], ["Nb", 0.8656, 0.8814, 0.9207], ["O", 0.2186, 0.6419, 0.749], ["Ti", 0.1421, 0.1571, 0.9224], ["O", 0.9776, 0.1305, 0.9047], ["O", 0.6944, 0.1521, 0.6172], ["O", 0.3351, 0.4778, 0.7848], ["O", 0.5976, 0.0881, 0.544], ["O", 0.1471, 0.161, 0.7289], ["Ti", 0.9481, 0.4274, 0.4901], ["Nb", 0.3097, 0.6554, 0.6449], ["O", 0.9462, 0.4346, 0.4412], ["O", 0.8133, 0.4583, 0.5122], ["O", 0.4837, 0.2408, 0.8342], ["O", 0.9823, 0.2734, 0.4996], ["Nb", 0.2161, 0.7874, 0.7292], ["O", 0.5735, 0.274, 0.7475], ["O", 0.3855, 0.2105, 0.7106], ["Ti", 0.5687, 0.5564, 0.688], ["Ti", 0.5875, 0.0278, 0.4962], ["Ti", 0.8797, 0.9225, 0.4795], ["O", 0.4462, 0.6738, 0.6884], ["O", 0.7982, 0.2141, 0.547], ["O", 0.0889, 0.1703, 0.9741]]}, "structure_after_r2scan": {"lattice_angstrom": [[11.782, 0.0, 0.0], [0.0, 11.782, 0.0], [0.0, 0.0, 35.776]], "sites_fractional": [["Ga", 0.9959, 0.0049, 0.4026], ["In", 0.2263, 0.2279, 0.408], ["Ga", 0.0068, 0.5089, 0.4039], ["In", 0.2397, 0.7349, 0.4091], ["Ga", 0.4938, 0.9769, 0.4126], ["In", 0.7013, 0.2001, 0.4181], ["Ga", 0.5195, 0.5348, 0.4134], ["In", 0.7732, 0.7386, 0.4156], ["As", 0.116, 0.3712, 0.3671], ["As", 0.388, 0.1204, 0.3737], ["As", 0.1156, 0.8708, 0.3684], ["As", 0.3917, 0.6321, 0.3692], ["As", 0.6101, 0.3703, 0.3778], ["As", 0.8687, 0.1346, 0.3705], ["As", 0.623, 0.8628, 0.3732], ["As", 0.8821, 0.6245, 0.3652], ["Ga", 0.9947, 0.2498, 0.3285], ["In", 0.2526, 0.0005, 0.3296], ["Ga", 0.9998, 0.7501, 0.3272], ["In", 0.2541, 0.5011, 0.3294], ["Ga", 0.4985, 0.2519, 0.3311], ["In", 0.7461, 0.996, 0.3302], ["Ga", 0.505, 0.7555, 0.3288], ["In", 0.7424, 0.4894, 0.3304], ["As", 0.1151, 0.125, 0.2881], ["As", 0.385, 0.375, 0.2881], ["As", 0.1151, 0.625, 0.2881], ["As", 0.385, 0.875, 0.2881], ["As", 0.6151, 0.125, 0.2881], ["As", 0.885, 0.375, 0.2881], ["As", 0.6151, 0.625, 0.2881], ["As", 0.885, 0.875, 0.2881], ["Ga", 0.0, 0.0, 0.247], ["In", 0.25, 0.25, 0.247], ["Ga", 0.0, 0.5, 0.247], ["In", 0.25, 0.75, 0.247], ["Ga", 0.5, 0.0, 0.247], ["In", 0.75, 0.25, 0.247], ["Ga", 0.5, 0.5, 0.247], ["In", 0.75, 0.75, 0.247], ["As", 0.1151, 0.375, 0.2058], ["As", 0.385, 0.125, 0.2058], ["As", 0.1151, 0.875, 0.2058], ["As", 0.385, 0.625, 0.2058], ["As", 0.6151, 0.375, 0.2058], ["As", 0.885, 0.125, 0.2058], ["As", 0.6151, 0.875, 0.2058], ["As", 0.885, 0.625, 0.2058], ["Ga", 0.0, 0.25, 0.1647], ["In", 0.25, 0.0, 0.1647], ["Ga", 0.0, 0.75, 0.1647], ["In", 0.25, 0.5, 0.1647], ["Ga", 0.5, 0.25, 0.1647], ["In", 0.75, 0.0, 0.1647], ["Ga", 0.5, 0.75, 0.1647], ["In", 0.75, 0.5, 0.1647], ["As", 0.1151, 0.125, 0.1235], ["As", 0.385, 0.375, 0.1235], ["As", 0.1151, 0.625, 0.1235], ["As", 0.385, 0.875, 0.1235], ["As", 0.6151, 0.125, 0.1235], ["As", 0.885, 0.375, 0.1235], ["As", 0.6151, 0.625, 0.1235], ["As", 0.885, 0.875, 0.1235], ["Ga", 0.9948, 0.0051, 0.0827], ["In", 0.2483, 0.2512, 0.0837], ["Ga", 0.0037, 0.4974, 0.0833], ["In", 0.2589, 0.742, 0.0804], ["Ga", 0.4981, 0.9992, 0.0819], ["In", 0.7549, 0.2448, 0.0804], ["Ga", 0.4959, 0.5049, 0.082], ["In", 0.7483, 0.7517, 0.0821], ["As", 0.1158, 0.3744, 0.0422], ["As", 0.3777, 0.1225, 0.0419], ["As", 0.1143, 0.8794, 0.0445], ["As", 0.4041, 0.6325, 0.0371], ["As", 0.6157, 0.3779, 0.0416], ["As", 0.8912, 0.1263, 0.0367], ["As", 0.6212, 0.8823, 0.0386], ["As", 0.8879, 0.6233, 0.043], ["Ga", 0.0084, 0.2603, 0.9934], ["In", 0.21, 0.0333, 0.0035], ["Ga", 0.9974, 0.7582, 0.0052], ["In", 0.275, 0.4812, 0.0058], ["Ga", 0.4866, 0.2601, 0.0049], ["In", 0.7699, 0.9835, 0.9936], ["Ga", 0.5573, 0.7666, 0.9856], ["In", 0.7409, 0.5161, 0.0024], ["O", 0.8839, 0.4784, 0.8362], ["O", 0.8967, 0.905, 0.4278], ["O", 0.7149, 0.0588, 0.8195], ["Nb", 0.4202, 0.6566, 0.9023], ["O", 0.5616, 0.446, 0.8297], ["O", 0.7068, 0.5253, 0.8836], ["O", 0.91, 0.6542, 0.4507], ["Nb", 0.5615, 0.9001, 0.9059], ["Ti", 0.3066, 0.1331, 0.6986], ["O", 0.1844, 0.0795, 0.5066], ["O", 0.0999, 0.6757, 0.9771], ["Nb", 0.6805, 0.189, 0.5769], ["Ti", 0.1475, 0.613, 0.935], ["O", 0.3914, 0.8793, 0.4372], ["Nb", 0.8688, 0.1755, 0.9143], ["O", 0.3987, 0.7812, 0.6349], ["O", 0.57, 0.3488, 0.6652], ["O", 0.808, 0.5121, 0.9474], ["O", 0.3298, 0.4935, 0.5298], ["O", 0.7587, 0.2313, 0.4706], ["O", 0.318, 0.3387, 0.5915], ["O", 0.3795, 0.3514, 0.9799], ["Ti", 0.3635, 0.8067, 0.482], ["Ti", 0.3305, 0.8723, 0.9336], ["O", 0.3032, 0.5237, 0.6905], ["O", 0.2353, 0.7263, 0.6806], ["O", 0.8954, 0.8468, 0.9771], ["Nb", 0.0426, 0.6703, 0.4738], ["O", 0.3254, 0.8849, 0.5232], ["Nb", 0.4306, 0.9183, 0.6585], ["O", 0.4357, 0.0751, 0.4946], ["O", 0.4726, 0.6327, 0.7624], ["O", 0.232, 0.4876, 0.9477], ["O", 0.4259, 0.5145, 0.9193], ["O", 0.731, 0.2001, 0.8891], ["Nb", 0.7518, 0.6754, 0.7698], ["O", 0.7587, 0.0087, 0.497], ["O", 0.9009, 0.9698, 0.7536], ["O", 0.0302, 0.9142, 0.8199], ["O", 0.2883, 0.1963, 0.6529], ["O", 0.1072, 0.8423, 0.7465], ["O", 0.5758, 0.7056, 0.9063], ["O", 0.9254, 0.328, 0.8901], ["O", 0.3263, 0.245, 0.8021], ["O", 0.8284, 0.0241, 0.9385], ["Ti", 0.7134, 0.628, 0.922], ["O", 0.6627, 0.6315, 0.525], ["O", 0.4886, 0.292, 0.9148], ["Nb", 0.963, 0.8554, 0.774], ["O", 0.2296, 0.3855, 0.7496], ["Nb", 0.1879, 0.2414, 0.7818], ["O", 0.4563, 0.0422, 0.6298], ["O", 0.6777, 0.6342, 0.7215], ["O", 0.0871, 0.3403, 0.8123], ["Ti", 0.8453, 0.1519, 0.5013], ["Ti", 0.4939, 0.1426, 0.9294], ["O", 0.0283, 0.5578, 0.9086], ["Ti", 0.7217, 0.4915, 0.8353], ["O", 0.4142, 0.846, 0.8886], ["O", 0.1875, 0.0531, 0.875], ["Ti", 0.3202, 0.0392, 0.5238], ["O", 0.3414, 0.376, 0.8694], ["O", 0.3118, 0.9763, 0.6889], ["O", 0.1848, 0.2865, 0.912], ["O", 0.4419, 0.978, 0.9413], ["Ti", 0.4346, 0.514, 0.4932], ["O", 0.8965, 0.7069, 0.7527], ["O", 0.899, 0.3121, 0.7732], ["O", 0.6594, 0.8686, 0.8641], ["O", 0.6704, 0.5251, 0.6426], ["O", 0.4458, 0.5027, 0.631], ["O", 0.1926, 0.2715, 0.4622], ["Ti", 0.4262, 0.3438, 0.8305], ["O", 0.1116, 0.611, 0.4257], ["O", 0.0985, 0.1018, 0.4263], ["O", 0.2735, 0.5914, 0.6061], ["Nb", 0.5343, 0.7481, 0.7263], ["O", 0.0138, 0.3983, 0.9662], ["O", 0.5647, 0.1633, 0.9728], ["Nb", 0.9348, 0.3301, 0.8266], ["O", 0.6197, 0.6361, 0.4394], ["O", 0.5725, 0.0557, 0.8926], ["Ti", 0.6662, 0.476, 0.5343], ["Ti", 0.7703, 0.9253, 0.837], ["O", 0.3252, 0.1056, 0.5712], ["O", 0.5231, 0.488, 0.5701], ["O", 0.552, 0.8682, 0.4954], ["Ti", 0.5863, 0.4183, 0.6156], ["Nb", 0.3326, 0.4958, 0.7429], ["Ti", 0.5541, 0.2962, 0.7142], ["O", 0.8687, 0.2437, 0.9591], ["O", 0.0402, 0.8421, 0.9141], ["O", 0.2233, 0.746, 0.4686], ["Nb", 0.0485, 0.0478, 0.8498], ["O", 0.936, 0.1684, 0.8416], ["O", 0.42, 0.7614, 0.9586], ["O", 0.5663, 0.4309, 0.4997], ["Ti", 0.0959, 0.1643, 0.4762], ["O", 0.6487, 0.6428, 0.9727], ["Nb", 0.3374, 0.3475, 0.9242], ["Ti", 0.4968, 0.5819, 0.8112], ["Ti", 0.94, 0.4431, 0.9265], ["Ti", 0.6694, 0.1889, 0.8424], ["O", 0.7521, 0.7969, 0.472], ["Ti", 0.6224, 0.7207, 0.4862], ["O", 0.8178, 0.733, 0.9098], ["O", 0.4072, 0.482, 0.4458], ["O", 0.8201, 0.8077, 0.8064], ["O", 0.6943, 0.3701, 0.579], ["O", 0.8826, 0.9582, 0.8712], ["O", 0.2207, 0.9715, 0.9482], ["Ti", 0.3623, 0.4832, 0.5799], ["O", 0.5495, 0.8731, 0.6898], ["O", 0.2625, 0.7076, 0.9139], ["O", 0.7567, 0.5084, 0.7775], ["O", 0.597, 0.0623, 0.4419], ["O", 0.6547, 0.6368, 0.8173], ["O", 0.4166, 0.6414, 0.8493], ["O", 0.7444, 0.3207, 0.8224], ["O", 0.0351, 0.5366, 0.5022], ["Ti", 0.7557, 0.3555, 0.7609], ["O", 0.5255, 0.2546, 0.6008], ["O", 0.4843, 0.4295, 0.7263], ["O", 0.6407, 0.8742, 0.9509], ["O", 0.3871, 0.8186, 0.7379], ["O", 0.992, 0.8104, 0.496], ["Nb", 0.3777, 0.1981, 0.6082], ["O", 0.643, 0.7989, 0.7608], ["O", 0.7119, 0.4081, 0.7139], ["O", 0.4529, 0.6737, 0.4903], ["O", 0.1226, 0.1179, 0.8069], ["O", 0.9598, 0.0498, 0.483], ["O", 0.3345, 0.1716, 0.9356], ["Nb", 0.8985, 0.8694, 0.9218], ["O", 0.241, 0.6317, 0.7535], ["Ti", 0.1767, 0.1363, 0.9226], ["O", 0.0167, 0.1093, 0.9051], ["O", 0.7163, 0.121, 0.6173], ["O", 0.3848, 0.4666, 0.7961], ["O", 0.6035, 0.0895, 0.5427], ["O", 0.2021, 0.1658, 0.7342], ["Ti", 0.9372, 0.4154, 0.489], ["Nb", 0.3503, 0.622, 0.6507], ["O", 0.9339, 0.4227, 0.4398], ["O", 0.8039, 0.4431, 0.5128], ["O", 0.5233, 0.2236, 0.8384], ["O", 0.9806, 0.2629, 0.4977], ["Nb", 0.2372, 0.7698, 0.7291], ["O", 0.6381, 0.2544, 0.756], ["O", 0.4436, 0.1849, 0.7124], ["Ti", 0.6171, 0.5131, 0.6889], ["Ti", 0.5898, 0.0198, 0.4958], ["Ti", 0.8808, 0.91, 0.4782], ["O", 0.4985, 0.6391, 0.6862], ["O", 0.8199, 0.1849, 0.5496], ["O", 0.1145, 0.1565, 0.9735]]}, "definitions": "The barrier for holes is the channel's valence edge less the insulator's, and that for electrons is the insulator's conduction edge less the channel's. By our own rule, the glass's valence edge passes over one filled level for every 20 anions, which in oxides usually puts it 0.2 to 0.7 eV under the highest, and with nitrogen can put it further. Its conduction edge passes over up to as many empty levels that are spread over fewer than ten atoms.", "run_times": ["r²SCAN and HSE06 on the channel's crystal in our DFT code (8 atoms): 279 s on 16 vCPUs (AMD EPYC).", "melt, quench and vibrations of the glass with PET-MAD, 6 runs (96 atoms): 1,550 to 1,651 s each on 4 vCPUs (AMD EPYC).", "r²SCAN relaxation of the glass in our DFT code, 6 runs (96 atoms): 234 to 542 s each on 16 vCPUs (AMD EPYC).", "levels of the glass in our DFT code, once with HSE06 and twice with dielectric-dependent PBE0, 6 runs (96 atoms): 279 to 1,022 s each on 16 vCPUs (AMD EPYC, Intel Xeon).", "melt and quench of the insulator on the channel with PET-MAD, 10 runs (244 atoms): 596 to 1,836 s each on 16 vCPUs (AMD EPYC, Intel Xeon).", "r²SCAN relaxation of the stack in our DFT code, 10 runs (244 atoms): 278 to 617 s each on 16 vCPUs (AMD EPYC, Intel Xeon)."]}